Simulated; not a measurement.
{"formula": "ThPtSn", "space_group": "F-43m", "property": "Bader charges", "method": {"name": "r²SCAN, with Bader's analysis of the density", "program": "our DFT code", "known_error": "In our tests on over 100 crystals, our DFT code's and VASP's mean charges of an element differed by 0.01 e in the median, and by about 0.3 e at most, in perchlorates, where our DFT code's match a calculation with all the electrons."}, "notes": ["A Bader charge is not an oxidation state: in a salt it's usually smaller, and in an alloy it also counts how the atoms share the space.", "Our own script averages the atoms' charges, and gives any maximum of the density on a bond between two like atoms of a non-metal or metalloid to those atoms.", "The values leave out spin–orbit coupling.", "The remaining notes are on the crystal's structure and ground state.", "In an intermetallic compound, boride, carbide or silicide of a transition metal, the gap in r²SCAN can be too wide as well as too narrow.", "With spin–orbit coupling a gap in r²SCAN is usually too narrow, so it needn't be nearer the real one than the gap without."], "values": {"mean_charges_e": {"Th": 1.89, "Pt": -1.72, "Sn": -0.17}, "mean_basin_volumes_Å3": {"Th": 23.4, "Pt": 27.7, "Sn": 27.4}}, "structure": {"cell": {"a": 6.797}, "sites": [["Th", "4a", 0, 0, 0], ["Pt", "4c", 0.25, 0.25, 0.25], ["Sn", "4b", 0.5, 0.5, 0.5]], "relaxed_in": "r²SCAN", "starting_structure": "a calculated one from the Materials Project"}, "ground_state": {"method": "r²SCAN", "program": "our DFT code", "energy_above_hull_meV_per_atom": 0, "magnetic_order": "none"}, "run_times": {"this_property": ["Our DFT code, r²SCAN single point with Bader charges (3 atoms, 8×8×8 k-mesh): 4 s on 4 vCPUs (AMD EPYC)."]}}